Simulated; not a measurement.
{"formula": "ZnBeSe2", "space_group": "Cm", "property": "relaxed structure and formation energy", "method": {"name": "r²SCAN", "program": "dft", "known_error": "On compounds other than oxides and halides in our tests, it missed measured formation enthalpies by 0.06 eV per atom and volumes by 1.6% on average. Its competing phases and elements may have used any of our builds. Put on one zero, their energies agreed within 0.13 meV per atom in nine of ten, but about one magnetic run in fifty ended in another state."}, "notes": ["A learned potential took the relaxation's first steps, and DFT finished it. No distortion of lower symmetry was looked for, except any that an order of spins or orbitals brings, so the crystal may be unstable against one.", "The hull is built from a list of measured and predicted phases of these elements, in the same method. Most of those were relaxed by a learned potential and then loosely by DFT, which in a few left the potential's cell as it was.", "A label such as Zn1 counts that element's sites, in the structure's order.", "The formation energy is relative to hcp Zn, hcp Be and trigonal Se.", "Our list of phases has no other structure of this formula, so none was compared.", "The gap in r²SCAN is typically 20 to 30% too narrow, by our tests."], "values": {"formation_energy_eV_per_atom": -0.875, "energy_above_hull_meV_per_atom": 19, "cohesive_energy_eV_per_atom": 3.46, "band_gap_eV": 3.01, "gap_is_direct": true, "least_direct_gap_eV": 3.01, "density_g_per_cm3": 4.87, "volume_Å3_per_atom": 19.82, "magnetic_order": "none", "dimensions_of_bonding": 3, "is_polar": true, "nearest_neighbours_Å": {"Be–Se": 2.23, "Zn–Se": 2.42}, "neighbours": {"Zn1 and Zn2": "4 Se at 2.42 to 2.45 Å [ZnSe₄ tetrahedron, angles 103 to 113°]", "Be1 and Be2": "4 Se at 2.23 to 2.28 Å [BeSe₄ tetrahedron, angles 107 to 114°]", "Se1 and Se3": "2 Be at 2.24 to 2.27 Å and 2 Zn at 2.43 to 2.44 Å", "Se2": "1 Be at 2.23 Å and 3 Zn (2 at 2.42 and 1 at 2.44 Å)", "Se4": "3 Be (1 at 2.25 and 2 at 2.28 Å) and 1 Zn at 2.45 Å"}, "shortest_distances_of_other_pairs_Å": {"Be–Be": 3.75, "Zn–Be": 3.77, "Zn–Zn": 3.8}, "lowest_mixture_of_other_formulas": [{"formula": "BeSe", "space_group": "F-43m", "share_of_atoms": 0.5, "formation_energy_eV_per_atom": -0.939, "structure_is_from": "the Materials Project"}, {"formula": "ZnSe", "space_group": "F-43m", "share_of_atoms": 0.5, "formation_energy_eV_per_atom": -0.851, "structure_is_from": "the Materials Project"}], "energy_above_that_mixture_meV_per_atom": 19}, "structure": {"cell": {"a": 12.651, "b": 3.815, "c": 6.663, "beta": 99.62}, "sites": [["Zn", "2a", 0, 0, 0], ["Zn", "2a", 0.244, 0, 0.7361], ["Be", "2a", 0.4933, 0, 0.4861], ["Be", "2a", 0.7489, 0, 0.2486], ["Se", "2a", 0.1955, 0, 0.0757], ["Se", "2a", 0.4391, 0, 0.7872], ["Se", "2a", 0.6731, 0, 0.5305], ["Se", "2a", 0.9292, 0, 0.3205]], "relaxed_in": "r²SCAN", "before_relaxation": {"source": "a calculated one from the Alexandria database", "space_group": "Cm", "cell": {"a": 12.75, "b": 3.841, "c": 6.72, "beta": 99.55}, "sites": [["Zn", "2a", 0, 0, 0], ["Zn", "2a", 0.2434, 0, 0.735], ["Be", "2a", 0.4926, 0, 0.4847], ["Be", "2a", 0.7488, 0, 0.2486], ["Se", "2a", 0.1962, 0, 0.077], ["Se", "2a", 0.4391, 0, 0.7848], ["Se", "2a", 0.6717, 0, 0.5274], ["Se", "2a", 0.9284, 0, 0.3212]]}}, "notes_on_the_results": {"notes": ["Through its 4 Se, each Zn shares corners with 5 Zn (Zn–Se–Zn 102 to 107°) and 7 Be. Through its 4 Se, each Be shares corners with 7 Zn and 5 Be (Be–Se–Be 112 to 117°).", "No moments survive from a start with parallel spins.", "The band gap is direct, at Γ."]}, "run_times": {"relaxation_and_ground_state": ["The learned potential PET-MAD, first guess at the structure, which DFT may not use (8 atoms): 17 s on 4 vCPUs (Intel Xeon).", "r²SCAN single point, 2 runs (8 atoms): 19 s (72 k-points, spin-polarised) and 21 s (270 k-points) on 4 vCPUs (AMD EPYC).", "r²SCAN relaxation (8 atoms, 72 k-points, 4 steps): 13 s on 4 vCPUs (AMD EPYC).", "r²SCAN single point with band energies, 2 runs (8 atoms, 72 k-points): 10 s (bands at 5 k-points) and 18 s (bands at 112 k-points) on 4 vCPUs (AMD EPYC).", "Together these used 6.5 vCPU-minutes."]}}